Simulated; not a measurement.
{"material": "amorphous Zr₅₀Te₅₀ oxide", "nominal_atomic_percent": {"O": 66.67, "Te": 16.67, "Zr": 16.67}, "how_its_cells_were_made": "The learned potential PET-MAD-S 1.6 cooled 6 melts of about 102 atoms (starting temperature 3500 to 3800 K) at 78 to 84 K/ps, with its pressure corrected to DFT's, to 45% of their starting temperature, and then to 300 K in a few ps. VASP, in r²SCAN+rVV10 without spin, then relaxed each glass's atoms and volume at 0 K. Springs kept the hot anions from pairing. So fast a quench leaves more disorder than a real glass has, and the composition may really crystallise or unmix.", "cell": "Number 1 of 6. One cell's values scatter about the glass's.", "atoms_in_the_cell": {"O": 68, "Te": 17, "Zr": 17}, "structure": {"method": "A learned potential's quench, last relaxed in r²SCAN+rVV10 by our DFT code.", "cubic_cell_side_angstrom": 11.51, "positions_angstrom": {"O": [[3.78, 4.28, 1.61], [3.17, 3.6, 5.14], [2.95, 3.87, 7.89], [10.01, 2.23, 5.34], [3.27, 10.58, 10.65], [10.35, 0.16, 7.48], [6.84, 5.06, 7.26], [6.16, 7.8, 6.58], [11.43, 6.31, 7.2], [5.78, 11.42, 0.24], [7.07, 3.1, 10.8], [7.75, 10.5, 7.29], [0.93, 2.19, 6.72], [10.23, 4.82, 4.89], [4.33, 1.54, 6.86], [4.13, 2.16, 11.36], [1.32, 8.34, 8.23], [6.71, 5.95, 4.63], [6.09, 11.38, 4.98], [7.76, 8.76, 4.62], [9.16, 1.96, 8.93], [9.66, 7.0, 3.4], [4.46, 6.03, 8.34], [0.46, 11.5, 4.76], [7.7, 9.86, 10.19], [0.75, 10.56, 9.49], [1.23, 5.74, 5.16], [9.12, 3.94, 7.28], [5.73, 5.62, 10.61], [5.73, 2.56, 2.33], [5.29, 3.45, 8.71], [10.42, 9.81, 3.49], [5.37, 8.99, 0.07], [6.97, 2.3, 6.76], [4.49, 8.93, 5.05], [9.73, 8.16, 0.94], [5.16, 9.94, 2.77], [7.0, 7.89, 2.22], [9.55, 5.04, 0.84], [1.52, 0.92, 11.48], [0.53, 7.65, 3.28], [3.69, 6.86, 0.18], [3.39, 0.54, 1.93], [1.74, 11.09, 7.07], [4.82, 10.43, 7.36], [8.34, 10.52, 1.74], [8.13, 1.67, 1.26], [11.04, 4.12, 8.93], [0.36, 1.74, 9.23], [2.66, 8.9, 1.67], [8.27, 7.45, 8.46], [6.54, 5.08, 1.55], [6.89, 0.82, 8.97], [0.15, 4.86, 2.74], [1.94, 5.86, 9.31], [9.95, 9.52, 8.94], [10.3, 6.7, 9.97], [0.86, 2.89, 4.11], [0.87, 8.81, 5.53], [8.12, 4.95, 9.43], [9.63, 0.08, 10.95], [0.91, 6.86, 0.61], [8.95, 6.41, 6.21], [10.17, 8.61, 6.35], [4.8, 6.72, 2.69], [7.56, 7.05, 11.06], [1.68, 3.56, 10.97], [5.56, 8.35, 8.99]], "Te": [[4.58, 8.59, 7.28], [2.65, 2.18, 0.99], [3.67, 4.74, 9.53], [2.06, 0.31, 9.67], [9.47, 0.4, 1.27], [4.48, 3.42, 6.79], [4.5, 10.72, 4.31], [7.96, 4.81, 5.71], [1.81, 0.9, 5.72], [1.77, 6.64, 7.62], [0.75, 9.61, 3.8], [2.49, 7.0, 1.62], [11.44, 3.08, 10.45], [10.48, 3.29, 3.83], [5.22, 4.36, 2.78], [5.85, 10.2, 10.13], [1.94, 4.53, 3.92]], "Zr": [[8.76, 8.79, 2.75], [7.42, 3.05, 8.61], [10.75, 6.44, 1.67], [7.83, 4.94, 11.45], [6.23, 0.48, 7.01], [6.16, 1.84, 0.53], [9.77, 5.76, 8.3], [10.52, 2.23, 7.35], [3.91, 10.34, 1.02], [8.9, 11.38, 9.0], [8.23, 8.65, 6.66], [6.48, 6.39, 8.88], [0.07, 9.85, 7.55], [6.05, 7.69, 4.05], [10.95, 6.91, 5.05], [5.68, 7.04, 0.73], [9.2, 8.24, 10.42]]}}, "density": {"method": "The volume that VASP's r²SCAN+rVV10 gave after the learned potential's quench.", "known_error": "It was 4% from the measured density (root mean square) in 45 oxide glasses and dense films.", "g_per_cm3": 5.24}, "thermal_conductivity": {"method": "Calculated by the harmonic theory of Allen and Feldman, in r²SCAN+rVV10 without spin, by our plane-wave PAW DFT code. That relaxed the cell's atoms again at its volume, to 0.003 eV/Å, and found its force constants by perturbation theory, at 500 eV and Γ. They were interpolated to 4×4×4 wavevectors, with the long-ranged forces of the Born charges. A mode's diffusivity sums its couplings to the others by the heat flux, and we gave that sum's delta function a Gaussian's standard deviation of 1 meV, which is four spacings of the lower half of the modes. The modes have Bose–Einstein statistics, and the structure is frozen at every temperature. Anharmonicity, the long free paths of sound waves, any electrons' heat and a film's interfaces are left out.", "known_error": "It usually reads low, and it failed its check on films. For about 55 bulk oxide glasses at room temperature, it gave a median 0.8 of the measured value, and 0.65 to 1.1 for eight in ten. About a quarter of those were measured as diffusivities, which we multiplied by our own heat capacities. For 19 oxide and nitride films the median was 0.8 too, but that range was 0.5 to 1.6, and it predicted the changes between one laboratory's films no better than assuming none. In–Zn and In–Ga–Zn oxides read 0.45 to 0.75, and no oxide of Hf or Zr could be checked. Other temperatures are nearly unchecked, and the cold values can be much lower still, as Si₃N₄'s was at 100 K.", "at_300_k_w_per_m_k": 0.621, "along_x_y_and_z_at_300_k_w_per_m_k": [0.599, 0.687, 0.577], "by_temperature_w_per_m_k": {"100 K": 0.318, "150 K": 0.432, "200 K": 0.516, "250 K": 0.577, "300 K": 0.621, "400 K": 0.676, "500 K": 0.708, "600 K": 0.727}}, "dielectric_response": {"method": "Perturbation theory in r²SCAN+rVV10 by our DFT code, on a shifted 2×2×2 mesh, with the ions' part from the harmonic modes at Γ. One soft mode can dominate that part in a cell.", "known_error": "These weren't themselves checked against measurements. In 356 oxide cells both constants were a median 2% above those of a method in VASP, whose static constant erred by about 25% against measured oxides. That one was 1.6 to 1.8 times too high for five of nine films with much La or Zr, and only 0.4 to 0.6 of the four highest measured constants, those of Nb₂O₅, SrTa₂O₆, LaLuO₃ and a bismuth borate.", "electronic_dielectric_constant": 4.36, "static_dielectric_constant": 19.2, "mean_born_charges_e": {"O": -2.34, "Te": 4.11, "Zr": 5.25}}, "run_times": ["r²SCAN+rVV10 relaxation, perturbation theory with a field and Allen–Feldman sums in our DFT code (102 atoms): 746 s on 16 vCPUs (AMD EPYC)."]}